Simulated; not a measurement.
{"formula": "CaBi2Se4", "space_group": "R-3m", "property": "infrared spectrum", "method": {"name": "r²SCAN+rVV10, from the harmonic vibrations at Γ and the Born charges, with the response to a field in r²SCAN", "program": "dft", "known_error": "In our tests of r²SCAN on 200 measured infrared and Raman lines of 41 crystals, half of the frequencies were within 1.6% and nine in ten within 7%, soft ones worst, but no intensity was compared with a measurement."}, "notes": ["By symmetry, the optical modes are 3A1g + 3Eg, seen in Raman spectra alone; and 3A2u + 3Eu, seen in infrared spectra alone.", "Only a few kinds of bond are examined in naming a mode's motion, so it may also stretch others.", "The lines are at their harmonic, transverse frequencies. Stability away from Γ wasn't calculated. Intensities are areas, averaged over directions and for a mole of the formula as it's written. A relative one has the largest as 100, and is null where symmetry forbids the line. Brackets give the direction of the field that is absorbed. Only the main shares of the kinetic energy are given.", "The remaining notes are on the crystal's structure and ground state.", "The ground state's two gaps alone don't show whether spin–orbit coupling has inverted the bands.", "Without spin–orbit coupling, the gap in r²SCAN+rVV10 of a compound of Pb, Bi or Po can be far wider than the real one, as it is in PbTe and Bi₂Te₃.", "With spin–orbit coupling a gap in r²SCAN+rVV10 is usually too narrow, unless the bands are inverted, so it needn't be nearer the real one than the gap without."], "caution": "Some of these results are doubtful; see the notes after them.", "values": {"infrared_active_lines": 6, "strongest_line_cm-1": 129, "its_intensity_km_per_mol": 834, "total_intensity_km_per_mol": 2609, "highest_polar_longitudinal_frequency_cm-1": 256, "lines": [{"frequency_cm-1": 30, "symmetry": "Eg", "relative_intensity": null, "raman_active": true, "kinetic_energy": "Bi 81%, Se 19%"}, {"frequency_cm-1": 54, "symmetry": "A1g", "relative_intensity": null, "raman_active": true, "kinetic_energy": "Bi 66%, Se 34%"}, {"frequency_cm-1": 63, "symmetry": "Eu (⊥ c)", "relative_intensity": 89, "raman_active": false, "kinetic_energy": "Se 51%, Bi 34%", "motion": "stretches Bi–Se"}, {"frequency_cm-1": 105, "symmetry": "Eg", "relative_intensity": null, "raman_active": true, "kinetic_energy": "Se 89%", "motion": "stretches Bi–Se"}, {"frequency_cm-1": 119, "symmetry": "A2u (∥ c)", "relative_intensity": 9, "raman_active": false, "kinetic_energy": "Se 77%", "motion": "stretches Bi–Se"}, {"frequency_cm-1": 129, "symmetry": "Eu (⊥ c)", "relative_intensity": 100, "raman_active": false, "kinetic_energy": "Se 81%", "motion": "stretches Bi–Se"}, {"frequency_cm-1": 141, "symmetry": "Eg", "relative_intensity": null, "raman_active": true, "kinetic_energy": "Se 92%", "motion": "stretches Bi–Se"}, {"frequency_cm-1": 162, "symmetry": "A1g", "relative_intensity": null, "raman_active": true, "kinetic_energy": "Se 100%", "motion": "stretches Bi–Se"}, {"frequency_cm-1": 175, "symmetry": "A2u (∥ c)", "relative_intensity": 15, "raman_active": false, "kinetic_energy": "Se 68%, Bi 30%", "motion": "stretches Bi–Se"}, {"frequency_cm-1": 180, "symmetry": "Eu (⊥ c)", "relative_intensity": 60, "raman_active": false, "kinetic_energy": "Ca 72%, Se 28%", "motion": "stretches Ca–Se"}, {"frequency_cm-1": 186, "symmetry": "A1g", "relative_intensity": null, "raman_active": true, "kinetic_energy": "Se 66%, Bi 34%", "motion": "stretches Bi–Se"}, {"frequency_cm-1": 229, "symmetry": "A2u (∥ c)", "relative_intensity": 41, "raman_active": false, "kinetic_energy": "Ca 83%", "motion": "stretches Ca–Se"}]}, "structure": {"cell": {"a": 4.159, "c": 39.674}, "sites": [["Ca", "3a", 0, 0, 0], ["Bi", "6c", 0, 0, 0.4257], ["Se", "6c", 0, 0, 0.131], ["Se", "6c", 0, 0, 0.2906]], "relaxed_in": "r²SCAN+rVV10", "starting_structure": "a calculated one from the Alexandria database"}, "ground_state": {"method": "r²SCAN+rVV10", "program": "dft", "energy_above_hull_meV_per_atom": 19, "magnetic_order": "none"}, "notes_on_the_results": {"notes": ["The second strongest line, at 63 cm⁻¹, is 89% as strong as the strongest, so a small error could make them change places.", "The Born charges, as means over directions and each element's atoms, are 2.65 for Ca, 4.54 for Bi and −2.93 for Se. A line's dipole needn't follow from the mean Born charges, since their principal values run from 2.16 to 5.73 for Bi and from −3.58 to −0.67 for Se.", "Spin–orbit coupling more than halves the gap in r²SCAN+rVV10, so these values, which leave it out, may be far off."]}, "run_times": {"this_property": ["r²SCAN+rVV10 finite-difference Γ-point phonons with their ground state (7 atoms, 128 k-points): 33 s on 16 vCPUs (AMD EPYC).", "r²SCAN DFPT permittivity and Born charges with their ground state (7 atoms, 128 k-points, 432-point k-mesh for the density and further k-points of its own for the field's response): 45 s on 16 vCPUs (AMD EPYC).", "Together these used 21 vCPU-minutes."]}}